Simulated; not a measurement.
{"formula": "Hf3CoGa3", "space_group": "C2/m", "property": "altermagnetism and spin splitting", "method": {"name": "r²SCAN", "program": "dft", "known_error": "Its classing of a given order agreed with a second analysis for all 137 antiferromagnets in our tests, so it is as sure as the calculated order and structure."}, "notes": ["In the calculated order, spins are opposed in half of the Co–Co pairs at 3.58 Å and in all at 3.91 Å. The real crystal's pattern can be another.", "The values leave out spin–orbit coupling.", "The remaining notes are on the crystal's structure and ground state.", "r²SCAN puts the magnetic metals Cr, Fe and Co too low in energy beside many of their compounds, so one that has been made can seem unstable, most of all where that element is among its competing phases.", "r²SCAN can give a metal moments that are too large, or that the real one lacks, and can choose the wrong order."], "values": {"is_altermagnet": false, "largest_spin_moment_within_a_sphere_μB": 0.94}, "structure": {"cell": {"a": 9.91, "b": 3.905, "c": 13.155, "beta": 108.98}, "sites": [["Hf", "4i", 0.0214, 0, 0.377], ["Hf", "4i", 0.108, 0, 0.9248], ["Hf", "4i", 0.2374, 0, 0.2351], ["Co", "4i", 0.2614, 0, 0.6165], ["Ga", "4i", 0.3591, 0, 0.462], ["Ga", "4i", 0.384, 0, 0.9238], ["Ga", "4i", 0.481, 0, 0.7705]], "relaxed_in": "r²SCAN", "starting_structure": "a calculated one from the Alexandria database"}, "ground_state": {"method": "r²SCAN", "program": "dft", "energy_above_hull_meV_per_atom": 46, "magnetic_order": "antiferromagnetic"}, "notes_on_the_results": {"notes": ["It isn't an altermagnet, since a translation takes one spin's atoms to the other's, which makes the two spins' bands the same at every k-point. None of the orders that were searched is one."]}}